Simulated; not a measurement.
{"formula": "Ba5P5Br3", "space_group": "C2/m", "property": "band gap", "method": {"name": "HSE06, without phonons or spin–orbit coupling", "program": "dft", "known_error": "In our tests HSE06 closed several narrow gaps, of up to 0.3 eV, and an optical one of 0.75 eV. A zero can also be false where the real crystal has a lower symmetry."}, "notes": ["The calculation keeps the crystal's symmetry, so it could miss a gap that needs orbitals or charges to order, or atoms to pair."], "structure": {"cell": {"a": 41.592, "b": 4.472, "c": 9.114, "beta": 90.14}, "sites": [["Ba", "4i", 0.0447, 0, 0.3434], ["Ba", "4i", 0.0573, 0, 0.8082], ["Ba", "4i", 0.2586, 0, 0.2363], ["Ba", "4i", 0.3439, 0, 0.9414], ["Ba", "4i", 0.3597, 0, 0.4229], ["P", "4i", 0.1293, 0, 0.8291], ["P", "4i", 0.1802, 0, 0.7825], ["P", "4i", 0.2095, 0, 0.9765], ["P", "4i", 0.4352, 0, 0.4356], ["P", "4i", 0.4863, 0, 0.3919], ["Br", "4i", 0.1269, 0, 0.3052], ["Br", "4i", 0.2892, 0, 0.6014], ["Br", "4i", 0.446, 0, 0.9255]], "relaxed_in": "r²SCAN+rVV10", "starting_structure": "a guess, made by putting other elements into another crystal's structure, and relaxing or resizing it with learned potentials"}, "values": {"band_gap_eV": 0.0}, "ground_state": {"method": "r²SCAN+rVV10", "program": "dft", "energy_above_hull_meV_per_atom": 5, "band_gap_eV": 0.0, "magnetic_order": "none"}, "run_times": {"this_property": ["HSE06 single point with band energies (26 atoms, 15 k-points, bands at 11 k-points): 23 s on 32 vCPUs (AMD EPYC)."]}}